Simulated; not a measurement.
{"series": "a molecule that passivates one dangling bond and frees an H atom (at H121, a dangling bond on Si, backed by three Si (a centre of the Pb family)) in a stack of SiO₂ on Si(110), by the molecule", "what_changes": "the molecule", "about": "These values are gathered from the members' own records, and the series may have further members that aren't given here. A pair of members is compared in the methods that have both. The methods disagree on it if two put it in opposite orders, each by more than any stated margin, and it's otherwise too close to tell if one is within that margin. Signs are counted likewise. A percentage is null where the mean size is within the margin. Agreement between methods doesn't show that they're right.", "quantities": [{"quantity": "the barrier from the start, in eV", "methods_and_checks": ["Plane-wave PAW DFT, with waves that fade out about a cutoff of 510 eV and end at 561, the one k-point (¼, ¼, ¼) and 0.01 eV of Gaussian smearing. A learned potential proposed each route, and r²SCAN and HSE06 each relaxed its ends and its elastic band, unless a member's note says otherwise. The other hybrids are single points on HSE06's path, and the other functionals on r²SCAN's. Each member has its own lowest route, so the partner atoms can differ, as well as what the series changes. A route has a start and an end. Each is this route's own local minimum, with the reactants or the products side by side, and their lowest form can lie well under it. A site alone was relaxed once from the clean stack's structure, with no search for lower forms. Against 10 measured activation energies of H₂'s reaction with dangling bonds and of the H's loss, with zero-point terms, HSE06 was 0.35 eV off on average (16% of their size). That missed our marks, but beat predicting no change between like cases. The others' mean misses were: HISS 0.36 eV (17%), r²SCAN 0.39 eV (18%). At the Si and Ge of a channel, its barriers counted from H₂ in the gas were on average 0.33 eV too low (21%), and its energies to free an H atom 0.48 eV too high (18%). Some of the measured barriers count from H₂ dissolved in the oxide, which could move that first error by 0.1 eV (6%) either way. Those are all in Si, SiGe, SiC or SiO₂, and no other material's, passivant's or step's energy was checked."], "members": [{"member": "HCl", "note": "In HSE06 and r²SCAN the H that is given off ends bonded to Si112, and not as a free atom.", "HSE06": 0.27, "HISS": 0.31, "LC-ωPBE": 0.37, "r²SCAN": 0.18, "r²SCAN+rVV10": 0.17, "RPBE": 0.21}, {"member": "HF", "note": "In HSE06 and r²SCAN the H that is given off ends bonded to Si99, and not as a free atom.", "HSE06": 1.06, "HISS": 1.2, "LC-ωPBE": 1.21, "r²SCAN": 1.03, "r²SCAN+rVV10": 1.03, "RPBE": 0.92}, {"member": "H₂", "note": "In HSE06 and r²SCAN the H that is given off ends bonded to Si112, and not as a free atom.", "HSE06": 0.97, "HISS": 0.94, "LC-ωPBE": 0.87, "r²SCAN": 0.98, "r²SCAN+rVV10": 0.97, "RPBE": 1.08}], "agreement": {"margin": 0.05, "all methods": {"on_each_member's_sign": {"agree": 3, "disagree": 0}, "on_each_pair's_order": {"agree": 2, "disagree": 1}}, "HISS against HSE06": {"on_each_member's_sign": {"agree": 3, "disagree": 0}, "on_each_pair's_order": {"agree": 3, "disagree": 0}, "mean_difference": 0.05, "mean_absolute_difference_as_percent_of_the_mean_size": 9.1, "mean_absolute_difference_in_changes_between_members_as_percent_of_their_mean_size": 21.5}, "LC-ωPBE against HSE06": {"on_each_member's_sign": {"agree": 3, "disagree": 0}, "on_each_pair's_order": {"agree": 3, "disagree": 0}, "mean_difference": 0.05, "mean_absolute_difference_as_percent_of_the_mean_size": 15.2, "mean_absolute_difference_in_changes_between_members_as_percent_of_their_mean_size": 31.6}, "r²SCAN against HSE06": {"on_each_member's_sign": {"agree": 3, "disagree": 0}, "on_each_pair's_order": {"agree": 2, "disagree": 0, "too_close_to_tell": 1}, "mean_difference": -0.0367, "mean_absolute_difference_as_percent_of_the_mean_size": 5.7, "mean_absolute_difference_in_changes_between_members_as_percent_of_their_mean_size": 12.7}, "r²SCAN+rVV10 against HSE06": {"on_each_member's_sign": {"agree": 3, "disagree": 0}, "on_each_pair's_order": {"agree": 3, "disagree": 0}, "mean_difference": -0.0433, "mean_absolute_difference_as_percent_of_the_mean_size": 5.7, "mean_absolute_difference_in_changes_between_members_as_percent_of_their_mean_size": 12.7}, "RPBE against HSE06": {"on_each_member's_sign": {"agree": 3, "disagree": 0}, "on_each_pair's_order": {"agree": 2, "disagree": 1}, "mean_difference": -0.03, "mean_absolute_difference_as_percent_of_the_mean_size": 13.5, "mean_absolute_difference_in_changes_between_members_as_percent_of_their_mean_size": 31.6}}}, {"quantity": "the reverse barrier, in eV", "methods_and_checks": ["Plane-wave PAW DFT, with waves that fade out about a cutoff of 510 eV and end at 561, the one k-point (¼, ¼, ¼) and 0.01 eV of Gaussian smearing. A learned potential proposed each route, and r²SCAN and HSE06 each relaxed its ends and its elastic band, unless a member's note says otherwise. The other hybrids are single points on HSE06's path, and the other functionals on r²SCAN's. Each member has its own lowest route, so the partner atoms can differ, as well as what the series changes. A route has a start and an end. Each is this route's own local minimum, with the reactants or the products side by side, and their lowest form can lie well under it. A site alone was relaxed once from the clean stack's structure, with no search for lower forms. Against 10 measured activation energies of H₂'s reaction with dangling bonds and of the H's loss, with zero-point terms, HSE06 was 0.35 eV off on average (16% of their size). That missed our marks, but beat predicting no change between like cases. The others' mean misses were: HISS 0.36 eV (17%), r²SCAN 0.39 eV (18%). At the Si and Ge of a channel, its barriers counted from H₂ in the gas were on average 0.33 eV too low (21%), and its energies to free an H atom 0.48 eV too high (18%). Some of the measured barriers count from H₂ dissolved in the oxide, which could move that first error by 0.1 eV (6%) either way. Those are all in Si, SiGe, SiC or SiO₂, and no other material's, passivant's or step's energy was checked."], "members": [{"member": "HCl", "note": "In HSE06 and r²SCAN the H that is given off ends bonded to Si112, and not as a free atom.", "HSE06": 1.23, "HISS": 1.3, "LC-ωPBE": 1.42, "r²SCAN": 1.18, "r²SCAN+rVV10": 1.17, "RPBE": 1.17}, {"member": "HF", "note": "In HSE06 and r²SCAN the H that is given off ends bonded to Si99, and not as a free atom.", "HSE06": 1.19, "HISS": 1.29, "LC-ωPBE": 1.29, "r²SCAN": 1.23, "r²SCAN+rVV10": 1.2, "RPBE": 1.14}, {"member": "H₂", "note": "In HSE06 and r²SCAN the H that is given off ends bonded to Si112, and not as a free atom.", "HSE06": 0.88, "HISS": 0.82, "LC-ωPBE": 0.83, "r²SCAN": 0.88, "r²SCAN+rVV10": 0.86, "RPBE": 0.97}, {"member": "H₂O", "note": "In HSE06 and r²SCAN the step between the relaxed ends differs from its name, as Si110–O232 is bonded at both ends. In HSE06 and r²SCAN the H that is given off ends bonded to Si112, and not as a free atom.", "HSE06": 0.96, "HISS": 1.1, "LC-ωPBE": 1.15, "r²SCAN": 0.97, "r²SCAN+rVV10": 0.96, "RPBE": 0.88}, {"member": "H₂S", "note": "In HSE06 and r²SCAN the step between the relaxed ends differs from its name, as Si110–S232 is bonded at both ends. In HSE06 and r²SCAN the H that is given off ends bonded to Si109, and not as a free atom. In r²SCAN another route's end, with the products placed otherwise, lies 0.17 eV under this one's, so the barrier from there is that much higher.", "HSE06": 0.55, "HISS": 0.72, "LC-ωPBE": 0.89, "r²SCAN": 0.56, "r²SCAN+rVV10": 0.55, "RPBE": 0.42}, {"member": "NH₃", "note": "In HSE06 and r²SCAN the step between the relaxed ends differs from its name, as Si110–N232 is bonded at both ends. In HSE06 and r²SCAN the H that is given off ends bonded to Si109, and not as a free atom. In r²SCAN another route's end, with the products placed otherwise, lies 0.21 eV under this one's, so the barrier from there is that much higher.", "HSE06": 0.28, "HISS": 0.46, "LC-ωPBE": 0.53, "r²SCAN": 0.27, "r²SCAN+rVV10": 0.26, "RPBE": 0.15}], "agreement": {"margin": 0.05, "all methods": {"on_each_member's_sign": {"agree": 6, "disagree": 0}, "on_each_pair's_order": {"agree": 12, "disagree": 2, "too_close_to_tell": 1}}, "HISS against HSE06": {"on_each_member's_sign": {"agree": 6, "disagree": 0}, "on_each_pair's_order": {"agree": 14, "disagree": 0, "too_close_to_tell": 1}, "mean_difference": 0.1, "mean_absolute_difference_as_percent_of_the_mean_size": 14.1, "mean_absolute_difference_in_changes_between_members_as_percent_of_their_mean_size": 22.8}, "LC-ωPBE against HSE06": {"on_each_member's_sign": {"agree": 6, "disagree": 0}, "on_each_pair's_order": {"agree": 13, "disagree": 1, "too_close_to_tell": 1}, "mean_difference": 0.17, "mean_absolute_difference_as_percent_of_the_mean_size": 22.0, "mean_absolute_difference_in_changes_between_members_as_percent_of_their_mean_size": 35.6}, "r²SCAN against HSE06": {"on_each_member's_sign": {"agree": 6, "disagree": 0}, "on_each_pair's_order": {"agree": 14, "disagree": 0, "too_close_to_tell": 1}, "mean_difference": 0.0, "mean_absolute_difference_as_percent_of_the_mean_size": 2.4, "mean_absolute_difference_in_changes_between_members_as_percent_of_their_mean_size": 7.7}, "r²SCAN+rVV10 against HSE06": {"on_each_member's_sign": {"agree": 6, "disagree": 0}, "on_each_pair's_order": {"agree": 14, "disagree": 0, "too_close_to_tell": 1}, "mean_difference": -0.015, "mean_absolute_difference_as_percent_of_the_mean_size": 2.2, "mean_absolute_difference_in_changes_between_members_as_percent_of_their_mean_size": 6.4}, "RPBE against HSE06": {"on_each_member's_sign": {"agree": 6, "disagree": 0}, "on_each_pair's_order": {"agree": 13, "disagree": 1, "too_close_to_tell": 1}, "mean_difference": -0.06, "mean_absolute_difference_as_percent_of_the_mean_size": 10.6, "mean_absolute_difference_in_changes_between_members_as_percent_of_their_mean_size": 20.1}}}, {"quantity": "the reaction energy, in eV", "methods_and_checks": ["Plane-wave PAW DFT, with waves that fade out about a cutoff of 510 eV and end at 561, the one k-point (¼, ¼, ¼) and 0.01 eV of Gaussian smearing. A learned potential proposed each route, and r²SCAN and HSE06 each relaxed its ends and its elastic band, unless a member's note says otherwise. The other hybrids are single points on HSE06's path, and the other functionals on r²SCAN's. Each member has its own lowest route, so the partner atoms can differ, as well as what the series changes. A route has a start and an end. Each is this route's own local minimum, with the reactants or the products side by side, and their lowest form can lie well under it. A site alone was relaxed once from the clean stack's structure, with no search for lower forms. Against 10 measured activation energies of H₂'s reaction with dangling bonds and of the H's loss, with zero-point terms, HSE06 was 0.35 eV off on average (16% of their size). That missed our marks, but beat predicting no change between like cases. The others' mean misses were: HISS 0.36 eV (17%), r²SCAN 0.39 eV (18%). At the Si and Ge of a channel, its barriers counted from H₂ in the gas were on average 0.33 eV too low (21%), and its energies to free an H atom 0.48 eV too high (18%). Some of the measured barriers count from H₂ dissolved in the oxide, which could move that first error by 0.1 eV (6%) either way. Those are all in Si, SiGe, SiC or SiO₂, and no other material's, passivant's or step's energy was checked."], "members": [{"member": "HCl", "note": "In HSE06 and r²SCAN the H that is given off ends bonded to Si112, and not as a free atom.", "HSE06": -0.97, "HISS": -1.0, "LC-ωPBE": -1.04, "r²SCAN": -1.0, "r²SCAN+rVV10": -1.0, "RPBE": -0.96}, {"member": "HF", "note": "In HSE06 and r²SCAN the H that is given off ends bonded to Si99, and not as a free atom.", "HSE06": -0.13, "HISS": -0.09, "LC-ωPBE": -0.08, "r²SCAN": -0.2, "r²SCAN+rVV10": -0.17, "RPBE": -0.22}, {"member": "H₂", "note": "In HSE06 and r²SCAN the H that is given off ends bonded to Si112, and not as a free atom.", "HSE06": 0.1, "HISS": 0.12, "LC-ωPBE": 0.04, "r²SCAN": 0.1, "r²SCAN+rVV10": 0.1, "RPBE": 0.12}], "agreement": {"margin": 0.05, "all methods": {"on_each_member's_sign": {"agree": 2, "disagree": 0, "too_close_to_tell": 1}, "on_each_pair's_order": {"agree": 3, "disagree": 0}}, "HISS against HSE06": {"on_each_member's_sign": {"agree": 3, "disagree": 0}, "on_each_pair's_order": {"agree": 3, "disagree": 0}, "mean_difference": 0.01, "mean_absolute_difference_as_percent_of_the_mean_size": 7.5, "mean_absolute_difference_in_changes_between_members_as_percent_of_their_mean_size": 6.5}, "LC-ωPBE against HSE06": {"on_each_member's_sign": {"agree": 2, "disagree": 0, "too_close_to_tell": 1}, "on_each_pair's_order": {"agree": 3, "disagree": 0}, "mean_difference": -0.0267, "mean_absolute_difference_as_percent_of_the_mean_size": 15.0, "mean_absolute_difference_in_changes_between_members_as_percent_of_their_mean_size": 11.2}, "r²SCAN against HSE06": {"on_each_member's_sign": {"agree": 3, "disagree": 0}, "on_each_pair's_order": {"agree": 3, "disagree": 0}, "mean_difference": -0.0333, "mean_absolute_difference_as_percent_of_the_mean_size": 8.3, "mean_absolute_difference_in_changes_between_members_as_percent_of_their_mean_size": 6.5}, "r²SCAN+rVV10 against HSE06": {"on_each_member's_sign": {"agree": 3, "disagree": 0}, "on_each_pair's_order": {"agree": 3, "disagree": 0}, "mean_difference": -0.0233, "mean_absolute_difference_as_percent_of_the_mean_size": 5.8, "mean_absolute_difference_in_changes_between_members_as_percent_of_their_mean_size": 3.7}, "RPBE against HSE06": {"on_each_member's_sign": {"agree": 3, "disagree": 0}, "on_each_pair's_order": {"agree": 3, "disagree": 0}, "mean_difference": -0.02, "mean_absolute_difference_as_percent_of_the_mean_size": 10.0, "mean_absolute_difference_in_changes_between_members_as_percent_of_their_mean_size": 10.3}}}, {"quantity": "the top's height over the separated reactants, with the site neutral, any molecule in the gas and any carrier at the band edge of Si, in eV", "methods_and_checks": ["Plane-wave PAW DFT, with waves that fade out about a cutoff of 510 eV and end at 561, the one k-point (¼, ¼, ¼) and 0.01 eV of Gaussian smearing. A learned potential proposed each route, and r²SCAN and HSE06 each relaxed its ends and its elastic band, unless a member's note says otherwise. The other hybrids are single points on HSE06's path, and the other functionals on r²SCAN's. Each member has its own lowest route, so the partner atoms can differ, as well as what the series changes. A route has a start and an end. Each is this route's own local minimum, with the reactants or the products side by side, and their lowest form can lie well under it. A site alone was relaxed once from the clean stack's structure, with no search for lower forms. Against 10 measured activation energies of H₂'s reaction with dangling bonds and of the H's loss, with zero-point terms, HSE06 was 0.35 eV off on average (16% of their size). That missed our marks, but beat predicting no change between like cases. The others' mean misses were: HISS 0.36 eV (17%), r²SCAN 0.39 eV (18%). At the Si and Ge of a channel, its barriers counted from H₂ in the gas were on average 0.33 eV too low (21%), and its energies to free an H atom 0.48 eV too high (18%). Some of the measured barriers count from H₂ dissolved in the oxide, which could move that first error by 0.1 eV (6%) either way. Those are all in Si, SiGe, SiC or SiO₂, and no other material's, passivant's or step's energy was checked."], "members": [{"member": "HCl", "note": "In HSE06 and r²SCAN the H that is given off ends bonded to Si112, and not as a free atom.", "HSE06": 1.38, "HISS": 1.39, "LC-ωPBE": 1.52, "r²SCAN": 1.05, "r²SCAN+rVV10": 0.75, "RPBE": 1.85}, {"member": "HF", "note": "In HSE06 and r²SCAN the H that is given off ends bonded to Si99, and not as a free atom.", "HSE06": 1.19, "HISS": 1.31, "LC-ωPBE": 1.37, "r²SCAN": 0.97, "r²SCAN+rVV10": 0.81, "RPBE": 1.33}, {"member": "H₂", "note": "In HSE06 and r²SCAN the H that is given off ends bonded to Si112, and not as a free atom.", "HSE06": 1.28, "HISS": 1.21, "LC-ωPBE": 1.2, "r²SCAN": 1.22, "r²SCAN+rVV10": 1.11, "RPBE": 1.61}, {"member": "H₂O", "note": "In HSE06 and r²SCAN the step between the relaxed ends differs from its name, as Si110–O232 is bonded at both ends. In HSE06 and r²SCAN the H that is given off ends bonded to Si112, and not as a free atom.", "HSE06": 0.95, "HISS": 1.05, "LC-ωPBE": 1.09, "r²SCAN": 0.68, "r²SCAN+rVV10": 0.48, "RPBE": 1.22}, {"member": "H₂S", "note": "In HSE06 and r²SCAN the step between the relaxed ends differs from its name, as Si110–S232 is bonded at both ends. In HSE06 and r²SCAN the H that is given off ends bonded to Si109, and not as a free atom. In r²SCAN another route's end, with the products placed otherwise, lies 0.17 eV under this one's, so the barrier from there is that much higher.", "HSE06": 1.24, "HISS": 1.34, "LC-ωPBE": 1.52, "r²SCAN": 0.95, "r²SCAN+rVV10": 0.61, "RPBE": 1.69}, {"member": "NH₃", "note": "In HSE06 and r²SCAN the step between the relaxed ends differs from its name, as Si110–N232 is bonded at both ends. In HSE06 and r²SCAN the H that is given off ends bonded to Si109, and not as a free atom. In r²SCAN another route's end, with the products placed otherwise, lies 0.21 eV under this one's, so the barrier from there is that much higher.", "HSE06": 0.95, "HISS": 1.07, "LC-ωPBE": 1.13, "r²SCAN": 0.66, "r²SCAN+rVV10": 0.41, "RPBE": 1.26}], "agreement": {"margin": 0.05, "all methods": {"on_each_member's_sign": {"agree": 6, "disagree": 0}, "on_each_pair's_order": {"agree": 8, "disagree": 5, "too_close_to_tell": 2}}, "HISS against HSE06": {"on_each_member's_sign": {"agree": 6, "disagree": 0}, "on_each_pair's_order": {"agree": 10, "disagree": 1, "too_close_to_tell": 4}, "mean_difference": 0.0633, "mean_absolute_difference_as_percent_of_the_mean_size": 7.4, "mean_absolute_difference_in_changes_between_members_as_percent_of_their_mean_size": 40.1}, "LC-ωPBE against HSE06": {"on_each_member's_sign": {"agree": 6, "disagree": 0}, "on_each_pair's_order": {"agree": 10, "disagree": 1, "too_close_to_tell": 4}, "mean_difference": 0.14, "mean_absolute_difference_as_percent_of_the_mean_size": 14.3, "mean_absolute_difference_in_changes_between_members_as_percent_of_their_mean_size": 61.4}, "r²SCAN against HSE06": {"on_each_member's_sign": {"agree": 6, "disagree": 0}, "on_each_pair's_order": {"agree": 11, "disagree": 1, "too_close_to_tell": 3}, "mean_difference": -0.243, "mean_absolute_difference_as_percent_of_the_mean_size": 20.9, "mean_absolute_difference_in_changes_between_members_as_percent_of_their_mean_size": 49.5}, "r²SCAN+rVV10 against HSE06": {"on_each_member's_sign": {"agree": 6, "disagree": 0}, "on_each_pair's_order": {"agree": 10, "disagree": 2, "too_close_to_tell": 3}, "mean_difference": -0.47, "mean_absolute_difference_as_percent_of_the_mean_size": 40.3, "mean_absolute_difference_in_changes_between_members_as_percent_of_their_mean_size": 97.8}, "RPBE against HSE06": {"on_each_member's_sign": {"agree": 6, "disagree": 0}, "on_each_pair's_order": {"agree": 12, "disagree": 0, "too_close_to_tell": 3}, "mean_difference": 0.328, "mean_absolute_difference_as_percent_of_the_mean_size": 28.2, "mean_absolute_difference_in_changes_between_members_as_percent_of_their_mean_size": 69.3}}}, {"quantity": "the reaction energy between the separated reactants and products, in eV", "methods_and_checks": ["Plane-wave PAW DFT, with waves that fade out about a cutoff of 510 eV and end at 561, the one k-point (¼, ¼, ¼) and 0.01 eV of Gaussian smearing. A learned potential proposed each route, and r²SCAN and HSE06 each relaxed its ends and its elastic band, unless a member's note says otherwise. The other hybrids are single points on HSE06's path, and the other functionals on r²SCAN's. Each member has its own lowest route, so the partner atoms can differ, as well as what the series changes. A route has a start and an end. Each is this route's own local minimum, with the reactants or the products side by side, and their lowest form can lie well under it. A site alone was relaxed once from the clean stack's structure, with no search for lower forms. Against 10 measured activation energies of H₂'s reaction with dangling bonds and of the H's loss, with zero-point terms, HSE06 was 0.35 eV off on average (16% of their size). That missed our marks, but beat predicting no change between like cases. The others' mean misses were: HISS 0.36 eV (17%), r²SCAN 0.39 eV (18%). At the Si and Ge of a channel, its barriers counted from H₂ in the gas were on average 0.33 eV too low (21%), and its energies to free an H atom 0.48 eV too high (18%). Some of the measured barriers count from H₂ dissolved in the oxide, which could move that first error by 0.1 eV (6%) either way. Those are all in Si, SiGe, SiC or SiO₂, and no other material's, passivant's or step's energy was checked."], "members": [{"member": "HCl", "note": "In HSE06 and r²SCAN the H that is given off ends bonded to Si112, and not as a free atom.", "HSE06": 0.83, "HISS": 0.71, "LC-ωPBE": 0.69, "r²SCAN": 0.72, "r²SCAN+rVV10": 0.5, "RPBE": 1.32}, {"member": "HF", "note": "In HSE06 and r²SCAN the H that is given off ends bonded to Si99, and not as a free atom.", "HSE06": 0.33, "HISS": 0.23, "LC-ωPBE": 0.18, "r²SCAN": 0.25, "r²SCAN+rVV10": 0.18, "RPBE": 0.54}, {"member": "H₂", "note": "In HSE06 and r²SCAN the H that is given off ends bonded to Si112, and not as a free atom.", "HSE06": 1.09, "HISS": 1.03, "LC-ωPBE": 0.96, "r²SCAN": 1.22, "r²SCAN+rVV10": 1.19, "RPBE": 1.3}], "agreement": {"margin": 0.05, "all methods": {"on_each_member's_sign": {"agree": 3, "disagree": 0}, "on_each_pair's_order": {"agree": 2, "disagree": 0, "too_close_to_tell": 1}}, "HISS against HSE06": {"on_each_member's_sign": {"agree": 3, "disagree": 0}, "on_each_pair's_order": {"agree": 3, "disagree": 0}, "mean_difference": -0.0933, "mean_absolute_difference_as_percent_of_the_mean_size": 12.4, "mean_absolute_difference_in_changes_between_members_as_percent_of_their_mean_size": 7.9}, "LC-ωPBE against HSE06": {"on_each_member's_sign": {"agree": 3, "disagree": 0}, "on_each_pair's_order": {"agree": 3, "disagree": 0}, "mean_difference": -0.14, "mean_absolute_difference_as_percent_of_the_mean_size": 18.7, "mean_absolute_difference_in_changes_between_members_as_percent_of_their_mean_size": 2.6}, "r²SCAN against HSE06": {"on_each_member's_sign": {"agree": 3, "disagree": 0}, "on_each_pair's_order": {"agree": 3, "disagree": 0}, "mean_difference": -0.02, "mean_absolute_difference_as_percent_of_the_mean_size": 14.2, "mean_absolute_difference_in_changes_between_members_as_percent_of_their_mean_size": 31.6}, "r²SCAN+rVV10 against HSE06": {"on_each_member's_sign": {"agree": 3, "disagree": 0}, "on_each_pair's_order": {"agree": 3, "disagree": 0}, "mean_difference": -0.127, "mean_absolute_difference_as_percent_of_the_mean_size": 25.8, "mean_absolute_difference_in_changes_between_members_as_percent_of_their_mean_size": 56.6}, "RPBE against HSE06": {"on_each_member's_sign": {"agree": 3, "disagree": 0}, "on_each_pair's_order": {"agree": 2, "disagree": 0, "too_close_to_tell": 1}, "mean_difference": 0.303, "mean_absolute_difference_as_percent_of_the_mean_size": 40.4, "mean_absolute_difference_in_changes_between_members_as_percent_of_their_mean_size": 36.8}}}]}